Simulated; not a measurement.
{"formula": "Mg4Pd2Sn5", "space_group": "P2/m", "property": "Mössbauer parameters", "of": {"nucleus": "119Sn"}, "method": {"name": "r²SCAN", "program": "dft", "known_error": "In our tests its isomer shifts missed 27 measured ones by 0.12 mm/s on average, and its splittings were typically a quarter off, and too large for tin(II)."}, "notes": ["The parameters are for atoms at rest. Velocities are for the γ ray of 23.87 keV. The splitting has the sign of eQVzz, for the excited level's tabulated quadrupole moment Q of −132 mb (Stone, IAEA, INDC(NDS)-0833, 2021). A site's number counts its element's sites in the structure's order.", "The isomer shift is against CaSnO₃ or SnO₂, from the density at the nucleus by a straight line that is fitted to the measured shifts of 27 sites. How well it ranks similar crystals hasn't been tested.", "Spin–orbit coupling is left out, which can move the gradients at and beside Sn. In our tests it moved some heavy elements' by next to nothing, and Bi's in Bi₂Se₃ by over half.", "Where the asymmetry is near 1, the signs and Vzz's axis say little.", "The remaining notes are on the crystal's structure and ground state.", "r²SCAN puts grey tin, the reference for Sn, about 0.1 eV per atom too far below white tin, the metal (against the real difference in Mehl et al., arXiv:2010.07168). So a metal's formation energy can be about 0.1 eV too high for each Sn atom, as our fit to measured intermetallics also finds, with a wide scatter. That changes its energy above the hull only where elemental Sn is a competing phase."], "values": {"sites": {"Sn1": {"isomer_shift_mm_per_s": 2.47, "quadrupole_splitting_mm_per_s": 1.19, "Vzz_1e21_V_per_m2": 12.5, "asymmetry": 0.98}, "Sn2": {"isomer_shift_mm_per_s": 2.41, "quadrupole_splitting_mm_per_s": 1.0, "Vzz_1e21_V_per_m2": -11.8, "asymmetry": 0.31, "Vzz_axis": "at 13° to its shortest bond (to Pd)"}, "Sn3": {"isomer_shift_mm_per_s": 2.34, "quadrupole_splitting_mm_per_s": 0.95, "Vzz_1e21_V_per_m2": -11.3, "asymmetry": 0.18, "Vzz_axis": "towards a neighbouring Pd"}}, "mean_isomer_shift_mm_per_s": 2.39}, "structure": {"cell": {"a": 7.586, "b": 3.264, "c": 9.563, "beta": 92.06}, "sites": [["Mg", "2m", 0.2935, 0, 0.1486], ["Mg", "2m", 0.3045, 0, 0.5698], ["Pd", "2n", 0.4118, 0.5, 0.3586], ["Sn", "1b", 0, 0.5, 0], ["Sn", "2n", 0.0422, 0.5, 0.3399], ["Sn", "2n", 0.362, 0.5, 0.863]], "relaxed_in": "r²SCAN", "starting_structure": "a calculated one from the Alexandria database"}, "ground_state": {"method": "r²SCAN", "program": "dft", "energy_above_hull_meV_per_atom": 81, "magnetic_order": "none"}, "notes_on_the_results": {"notes": ["At Sn1, a coarser mesh of k-points changes the quadrupole splitting by 0.06 mm/s.", "At Sn1 the asymmetry is so near 1 that the quadrupole splitting and Vzz have no sign.", "By Löwdin's projections, Sn1's valence shell holds 1.65 s and 2.87 p electrons, of which the p orbital along the axis of Vzz holds 0.76 electrons, and the two across it 1.05 each on average; Sn2's valence shell holds 1.67 s and 3.01 p electrons, of which the p orbital along the axis of Vzz holds 1.18 electrons, and the two across it 0.91 each on average; Sn3's valence shell holds 1.65 s and 3.04 p electrons, of which the p orbital along the axis of Vzz holds 1.14 electrons, and the two across it 0.95 each on average. These counts move charge from anions to cations, so they compare only between sites with like neighbours, and to about 0.03 electron. In our tests such counts followed large changes of a gradient, but not always those of about 10%. In a few test crystals an s electron was worth about +3.6 mm/s of shift, and a p electron −0.4."]}, "run_times": {"this_property": ["r²SCAN single point with electric field gradients, 2 runs (11 atoms): 16 s (360 k-points) and 19 s (780 k-points) on 16 vCPUs (AMD EPYC).", "r²SCAN single point (11 atoms, 360 k-points): 19 s on 16 vCPUs (AMD EPYC).", "Together these used 14 vCPU-minutes."]}}